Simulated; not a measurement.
{"formula": "NiGeIrO6", "space_group": "P-31c", "property": "altermagnetism and spin splitting", "method": {"name": "r²SCAN+U (U = 2.4 eV on Ni)", "program": "dft", "known_error": "Its classing of a given order agreed with a second analysis for all 137 antiferromagnets in our tests, so it is as sure as the calculated order and structure."}, "notes": ["These values belong to the calculated collinear order, which may well not be the real one, and another order would have others.", "The values leave out spin–orbit coupling.", "The remaining notes are on the crystal's structure and ground state.", "The magnetic orders were compared without spin–orbit coupling, which is strong on Ir, and can change which is lowest.", "r²SCAN+U can choose the wrong magnetic order, or give one to a crystal that really has none."], "caution": "The crystal's structure or ground state is in some doubt; see the notes after the results.", "values": {"is_altermagnet": false, "largest_spin_moment_within_a_sphere_μB": 1.7, "best_other_order_less_best_altermagnet_meV_per_magnetic_atom": -50}, "structure": {"cell": {"a": 4.97, "c": 8.664}, "sites": [["Ni", "2b", 0, 0, 0], ["Ge", "2c", "1/3", "2/3", 0.25], ["Ir", "2d", "2/3", "1/3", 0.25], ["O", "12i", 0.0059, 0.3547, 0.1323]], "relaxed_in": "r²SCAN+U (U = 2.4 eV on Ni)", "starting_structure": "a calculated one from the Alexandria database"}, "ground_state": {"method": "r²SCAN+U", "program": "dft", "energy_above_hull_meV_per_atom": 89, "magnetic_order": "antiferromagnetic"}, "notes_on_the_results": {"notes": ["In the calculated order, spins are opposed in 2/3 of the Ir–Ni pairs at 3.60 Å and in none of the Ni–Ni pairs at 4.33 Å. The real crystal's pattern can be another.", "It isn't an altermagnet, since a translation takes one spin's atoms to the other's, which makes the two spins' bands the same at every k-point. Of the orders that were searched, the best altermagnet lies 50 meV per Ni or Ir atom higher. That compares the best order of each sort on the structure and k-points of the search's rougher runs, and so leaves out what each gains by relaxing.", "The remaining notes are on the crystal's structure and ground state.", "The ground state's band edges weren't searched for again with spin–orbit coupling, so its gap with that may be too wide.", "The crystal has moments on Ir, which has no U, and in our tests on such compounds the gap in r²SCAN+U was typically a third of HSE06's."]}}